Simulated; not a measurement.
{"property": "hyperfine couplings of a paramagnetic defect, as ESR and ENDOR would see them", "host": "bulk hexagonal BN", "formula": "BN", "defect": "a vacancy of N next to an interstitial H", "symbol": "v_N–H_i", "charge": -1, "spin_S": "1/2", "method": "Every coupling is calculated by DFT, and not measured, in the plane-wave PAW program VASP 6.6.1 (a patched build), with the tensors as in Szász, Hornos, Marsman and Gali (Phys. Rev. B 88, 075202). Each is under its method's name: the screened hybrid HSE06; DD-PBE0, an unscreened hybrid with a share of 1/ε∞ = 0.262 of exact exchange (with ε∞ from r²SCAN in our DFT code); the meta-GGA r²SCAN; or the GGA PBEsol. With less exact exchange a trapped carrier tends to spread further. The cell has 168 sites, on the measured lattice (Wyckoff, Crystal Structures, volume 1, 1963), with the Γ point alone, a cutoff of 400 eV and the PAW files B, H and N. The starting structure and the spin came from an earlier search over sites, shapes and spins, in r²SCAN and HSE06 in our DFT code. HSE06 relaxed it at that spin, aiming at forces under 0.05 eV/Å. Each method was then made self-consistent at that one structure and spin, from HSE06's orbitals. The contact term includes VASP's perturbative term for the core's polarisation at B and N, which VASP finds with a GGA's potential in every method. The calculation is scalar-relativistic, with no spin–orbit coupling, and so has no g shift and no orbital term. It has no vibrations either. Nuclear spins, moments and abundances are from EasySpin's table, after Stone (IAEA INDC(NDS)-0658 and 0650).", "lab_check": "For nuclei other than transition-metal guests' own, the method passed its check against 73 measured couplings of 45 centres: HSE06's median error in a coupling's size was 7%, with 65 within 30%. DD-PBE0's was 7%, r²SCAN's 10% and PBEsol's 19%. HSE06's median error in 16 measured quadrupole couplings' sizes was 8%, and 58 of 71 centres had the point group of their source's model. Signs weren't checked, and many of the measured values were read from abstracts or from others' tables. Another 8 measured centres have no finished calculation.", "known_error": "In tests in HSE06 on a few centres, the largest coupling of the atom with the most spin changed by up to 7% in a cell twice as large (5 centres, in SiC, AlN, Si₃N₄ and HfO₂), by up to 3% with a higher cutoff and finer grids (9 centres), and by under 1% when relaxed further (10). In the first two of those tests, weaker couplings changed by up to 11% and 6%. All of those were at the Γ point. For five more centres in smaller cells of InGaZnO₄, In₂O₃ and ZnO, three of them at a mean-value point, the higher cutoff and finer grids changed none by over 4%. In narrower gaps the spin reaches further, and the errors are larger: for Se⁺ in Si, in PBEsol, 512 sites on a mesh changed the nearest Si's coupling by about 20%, and a weaker one by over a factor of two. Each PAW file was tested on a few small radicals or free ions, against all-electron X2C in PySCF in the same functional, with the coupling's operator by our own code. Each isotope below has VASP's error in a for the worst test with s-like spin, and for the worst with pure p or d spin, whose a comes from polarisation alone, where there was such a test. Those errors are percentages of the all-electron HSE06 value, and a positive one lies on the side away from zero. With p or d spin, much of r²SCAN's and PBEsol's difference from HSE06 in a is this error in the core's treatment, so b and the atoms' spins compare the functionals more fairly. The field gradients weren't tested in that way. Quadrupole couplings of B, Zn, Ga, Ge and In may be somewhat off. Searching 61 defects again, with three times the random moves, found a lower state at 7 of their 183 stable charges (4%).", "definitions": "Couplings are for H = S·A·I, with the state's whole spin S, and include the sign of the isotope's magnetic moment. The isotropic part a is the contact term. The axial part b is half of the dipolar principal value of largest size, so an axial tensor has a + 2b along its axis and a − b across it. At g = 2, 28.0 MHz splits a line by 1 mT. Vzz is the electric field gradient's principal value of largest size, and η is |Vxx − Vyy|/|Vzz|. In the methods other than HSE06, b and Vzz are from the principal values whose axes lie nearest to HSE06's. An atom's spin is the net spin, in electrons, of all the space that is nearer to it than to any other atom, so a vacancy's is shared among its neighbours. The parts by angular momentum are those within its PAW sphere, which misses much of a diffuse orbital and can take in some of a neighbour's. Places are in Å from the defect's middle. They and the axes are in the Cartesian frame of the primitive cell below. A small v is a vacancy.", "structure_in_HSE06": {"in_words": "One H lies between the sites, with 1 B at 1.17 Å. A 3-fold site of N is empty, 1.51 Å from the H. Of the host's other atoms, these have drawn together: B–B from 2.50 to 1.86 Å.", "atoms_as_element_x_y_z_spin": ["H -0.35 0.22 -0.63 0.04", "B -1.06 0.63 0.20 0.03", "B 0.57 -1.41 0.72 0.31", "B 1.49 0.20 0.72 0.31"]}, "spin_on_all_atoms_by_element": {"HSE06": {"B": 0.86, "H": 0.04, "N": 0.1}, "DD-PBE0": {"B": 0.86, "H": 0.04, "N": 0.1}, "r²SCAN": {"B": 0.88, "H": 0.04, "N": 0.08}, "PBEsol": {"B": 0.85, "H": 0.04, "N": 0.11}}, "isotopes": {"¹H": {"I": "1/2", "γ/2π_MHz/T": 42.577, "natural_abundance_percent": 99.9885, "tests_on_radicals": {"with s-like spin": {"all_electron_a_in_HSE06_MHz": 1440, "VASP's_error_percent": {"HSE06": 0, "r²SCAN": 1, "PBEsol": 0}}}}, "¹¹B": {"I": "3/2", "γ/2π_MHz/T": 13.663, "Q_barn": 0.04059, "natural_abundance_percent": 80.1, "tests_on_radicals": {"with s-like spin": {"all_electron_a_in_HSE06_MHz": 375, "VASP's_error_percent": {"HSE06": 1, "r²SCAN": 2, "PBEsol": 4}}, "with pure p spin": {"all_electron_a_in_HSE06_MHz": -22.0, "VASP's_error_percent": {"HSE06": 99, "r²SCAN": -81, "PBEsol": 5}}, "VASP's_error_in_b_in_HSE06_percent": 2}}, "¹⁴N": {"I": "1", "γ/2π_MHz/T": 3.078, "Q_barn": 0.02044, "natural_abundance_percent": 99.632, "tests_on_radicals": {"with s-like spin": {"all_electron_a_in_HSE06_MHz": 127, "VASP's_error_percent": {"HSE06": 2, "r²SCAN": 13, "PBEsol": 5}}, "with pure p spin": {"all_electron_a_in_HSE06_MHz": 26.2, "VASP's_error_percent": {"HSE06": 6, "r²SCAN": 67, "PBEsol": 22}}, "VASP's_error_in_b_in_HSE06_percent": 3}}}, "about_the_shells": "No symmetry was imposed on the runs. The approximate point group has those of the crystal's operations that keep the nearby atoms within 0.07 Å (0.2 Å in a flexible network, if its bonds match), and the main spins and their couplings within 15%, in HSE06 or on a mesh if one was run. Spins and tensors are averaged over it, since the supercell and its k-point often have less symmetry than the defect. Where they split like nuclei by more than that, the group found is too low. A shell is the nuclei of one element that lie about as far from the defect's middle and whose principal values match within about 5% of the largest, by symmetry or by chance. Its values are their mean, and its place, neighbours and axis are those of one of them. Only the defect's own atoms, those with the most spin and the most strongly coupled are given, and none that lies nearly as close to the defect's image in the next cell. The values are for one frozen structure, whose spin can be gathered on fewer atoms than ESR finds. A real centre that hops or tunnels between like distortions shows their average, and one on another of the host's sites may differ.", "approximate_point_group": "Cs", "shells": [{"nucleus": "¹H", "count": 1, "role": "the defect's own", "place_Å": "-0.35 0.22 -0.63", "from_the_nearest_atom_with_the_most_spin_Å": 2.28, "neighbours": "1 B at 1.17 Å", "spin_on_each_atom": {"HSE06": 0.04, "DD-PBE0": 0.04, "r²SCAN": 0.037, "PBEsol": 0.037}, "spin_in_its_sphere_in_HSE06": {"p": 0.002}, "isotropic_a_MHz": {"HSE06": 1.31, "DD-PBE0": 1.11, "r²SCAN": 3.34, "PBEsol": 6.37}, "axial_b_MHz": {"HSE06": 3.93, "DD-PBE0": 3.97, "r²SCAN": 3.84, "PBEsol": 3.27}, "principal_values_in_HSE06_MHz": [9.18, -5.04, -0.2], "axis_of_b_in_HSE06": "0.85 -0.49 0.17"}, {"nucleus": "¹¹B", "count": 2, "role": "the one with the most spin in HSE06", "place_Å": "0.57 -1.41 0.72", "neighbours": "2 N at 1.48 to 1.58 Å and 1 B at 1.86 Å", "spin_on_each_atom": {"HSE06": 0.31, "DD-PBE0": 0.311, "r²SCAN": 0.312, "PBEsol": 0.278}, "spin_in_its_sphere_in_HSE06": {"s": 0.01, "p": 0.144}, "isotropic_a_MHz": {"HSE06": 15.1, "DD-PBE0": 15.3, "r²SCAN": 36.8, "PBEsol": 14.3}, "core's_part_of_a_in_HSE06_MHz": -27.5, "axial_b_MHz": {"HSE06": 20.1, "DD-PBE0": 20.1, "r²SCAN": 21.3, "PBEsol": 18.1}, "principal_values_in_HSE06_MHz": [55.2, -6.27, -3.78], "axis_of_b_in_HSE06": "-0.11 -0.13 0.99", "quadrupole_coupling_eQVzz/h_MHz": {"HSE06": 2.0, "DD-PBE0": 2.0, "r²SCAN": 1.86, "PBEsol": 1.96}, "η_in_HSE06": 0.59}, {"nucleus": "¹¹B", "count": 1, "place_Å": "-1.06 0.63 0.20", "from_the_nearest_atom_with_the_most_spin_Å": 2.64, "neighbours": "1 H at 1.17 Å and 2 N at 1.43 Å", "spin_on_each_atom": {"HSE06": 0.026, "DD-PBE0": 0.026, "r²SCAN": 0.024, "PBEsol": 0.026}, "spin_in_its_sphere_in_HSE06": {"s": 0.005, "p": 0.015}, "isotropic_a_MHz": {"HSE06": 25.4, "DD-PBE0": 25.5, "r²SCAN": 28.0, "PBEsol": 22.5}, "core's_part_of_a_in_HSE06_MHz": -2.13, "axial_b_MHz": {"HSE06": 2.59, "DD-PBE0": 2.59, "r²SCAN": 2.69, "PBEsol": 2.57}, "principal_values_in_HSE06_MHz": [30.5, 23.0, 22.5], "axis_of_b_in_HSE06": "0.85 -0.49 -0.16", "quadrupole_coupling_eQVzz/h_MHz": {"HSE06": 4.79, "DD-PBE0": 4.81, "r²SCAN": 4.79, "PBEsol": 4.49}, "η_in_HSE06": 0.22}, {"nucleus": "¹¹B", "count": 1, "place_Å": "2.94 -1.72 0.74", "from_the_nearest_atom_with_the_most_spin_Å": 2.39, "neighbours": "3 N at 1.42 to 1.43 Å", "spin_on_each_atom": {"HSE06": 0.051, "DD-PBE0": 0.051, "r²SCAN": 0.051, "PBEsol": 0.05}, "spin_in_its_sphere_in_HSE06": {"s": 0.002, "p": 0.031}, "isotropic_a_MHz": {"HSE06": 5.12, "DD-PBE0": 5.32, "r²SCAN": 8.73, "PBEsol": 3.88}, "core's_part_of_a_in_HSE06_MHz": -6.01, "axial_b_MHz": {"HSE06": 3.54, "DD-PBE0": 3.54, "r²SCAN": 3.47, "PBEsol": 3.59}, "principal_values_in_HSE06_MHz": [12.2, 2.3, 0.87], "axis_of_b_in_HSE06": "0.11 -0.06 0.99", "quadrupole_coupling_eQVzz/h_MHz": {"HSE06": 3.59, "DD-PBE0": 3.61, "r²SCAN": 3.63, "PBEsol": 3.35}, "η_in_HSE06": 0.08}, {"nucleus": "¹¹B", "count": 2, "place_Å": "4.10 0.46 0.69", "from_the_nearest_atom_with_the_most_spin_Å": 2.62, "neighbours": "3 N at 1.42 to 1.46 Å", "spin_on_each_atom": {"HSE06": 0.018, "DD-PBE0": 0.018, "r²SCAN": 0.02, "PBEsol": 0.021}, "spin_in_its_sphere_in_HSE06": {"s": 0.001, "p": 0.01}, "isotropic_a_MHz": {"HSE06": 1.5, "DD-PBE0": 1.53, "r²SCAN": 2.91, "PBEsol": 1.3}, "core's_part_of_a_in_HSE06_MHz": -1.99, "axial_b_MHz": {"HSE06": 1.13, "DD-PBE0": 1.11, "r²SCAN": 1.23, "PBEsol": 1.35}, "principal_values_in_HSE06_MHz": [3.76, 0.94, -0.21], "axis_of_b_in_HSE06": "-0.09 -0.08 0.99", "quadrupole_coupling_eQVzz/h_MHz": {"HSE06": 3.6, "DD-PBE0": 3.62, "r²SCAN": 3.62, "PBEsol": 3.32}, "η_in_HSE06": 0.16}, {"nucleus": "¹¹B", "count": 2, "place_Å": "-2.09 -1.59 0.61", "from_the_nearest_atom_with_the_most_spin_Å": 2.67, "neighbours": "3 N at 1.44 to 1.47 Å", "spin_on_each_atom": {"HSE06": 0.015, "DD-PBE0": 0.014, "r²SCAN": 0.015, "PBEsol": 0.017}, "spin_in_its_sphere_in_HSE06": {"s": 0.001, "p": 0.009}, "isotropic_a_MHz": {"HSE06": 1.74, "DD-PBE0": 1.77, "r²SCAN": 2.41, "PBEsol": 1.61}, "core's_part_of_a_in_HSE06_MHz": -1.6, "axial_b_MHz": {"HSE06": 0.84, "DD-PBE0": 0.82, "r²SCAN": 0.83, "PBEsol": 1.06}, "principal_values_in_HSE06_MHz": [3.43, 1.52, 0.28], "axis_of_b_in_HSE06": "0.06 0.19 0.98", "quadrupole_coupling_eQVzz/h_MHz": {"HSE06": 3.58, "DD-PBE0": 3.6, "r²SCAN": 3.6, "PBEsol": 3.29}, "η_in_HSE06": 0.17}, {"nucleus": "¹⁴N", "count": 2, "place_Å": "-0.79 -2.22 0.64", "from_the_nearest_atom_with_the_most_spin_Å": 1.58, "neighbours": "3 B at 1.45 to 1.58 Å", "spin_on_each_atom": {"HSE06": 0.005, "DD-PBE0": 0.005, "r²SCAN": 0.003, "PBEsol": 0.007}, "spin_in_its_sphere_in_HSE06": {"s": -0.001, "p": -0.004}, "isotropic_a_MHz": {"HSE06": -2.93, "DD-PBE0": -2.97, "r²SCAN": -1.68, "PBEsol": -2.73}, "core's_part_of_a_in_HSE06_MHz": 0.19, "axial_b_MHz": {"HSE06": 0.34, "DD-PBE0": 0.35, "r²SCAN": 0.29, "PBEsol": 0.36}, "principal_values_in_HSE06_MHz": [-3.39, -3.16, -2.25], "axis_of_b_in_HSE06": "0.00 0.10 0.99", "quadrupole_coupling_eQVzz/h_MHz": {"HSE06": 0.8, "DD-PBE0": 0.8, "r²SCAN": 0.79, "PBEsol": 0.69}, "η_in_HSE06": 0.32}, {"nucleus": "¹⁴N", "count": 2, "place_Å": "0.35 -1.67 3.98", "from_the_nearest_atom_with_the_most_spin_Å": 3.28, "neighbours": "3 B at 1.44 to 1.45 Å", "spin_on_each_atom": {"HSE06": 0.011, "DD-PBE0": 0.011, "r²SCAN": 0.011, "PBEsol": 0.01}, "spin_in_its_sphere_in_HSE06": {"s": 0.001, "p": 0.004}, "isotropic_a_MHz": {"HSE06": 2.24, "DD-PBE0": 2.26, "r²SCAN": 2.57, "PBEsol": 1.94}, "core's_part_of_a_in_HSE06_MHz": -0.27, "axial_b_MHz": {"HSE06": 0.4, "DD-PBE0": 0.41, "r²SCAN": 0.46, "PBEsol": 0.34}, "principal_values_in_HSE06_MHz": [3.05, 1.85, 1.82], "axis_of_b_in_HSE06": "-0.08 -0.27 0.96", "quadrupole_coupling_eQVzz/h_MHz": {"HSE06": -0.17, "DD-PBE0": -0.18, "r²SCAN": -0.12, "PBEsol": 0.1}, "η_in_HSE06": 0.04}], "agreement_between_methods": {"about": "Each is against HSE06. The overlap is 1 − Σ|s − s′|/Σ(|s| + |s′|) over all atoms, and is 1 where their spins are the same. The counts and the mean are over the shells above that have a principal value of 5 MHz or more in HSE06, and the mean is of the changes' sizes, in the principal value whose axis lies nearest to that of HSE06's largest. DD-PBE0 has nearly HSE06's share of exact exchange in this host, so their agreement is little test.", "DD-PBE0": {"overlap_of_the_atoms'_spins": 1.0, "shells_with_the_same_sign_of_a": "4 of 4", "same_strongest_shell": true, "mean_change_in_the_largest_principal_value_percent": 1}, "r²SCAN": {"overlap_of_the_atoms'_spins": 0.98, "shells_with_the_same_sign_of_a": "4 of 4", "same_strongest_shell": true, "mean_change_in_the_largest_principal_value_percent": 25}, "PBEsol": {"overlap_of_the_atoms'_spins": 0.93, "shells_with_the_same_sign_of_a": "4 of 4", "same_strongest_shell": true, "mean_change_in_the_largest_principal_value_percent": 17}}, "host_crystal": {"space_group": "P6_3/mmc", "primitive_cell_Å": ["2.5040 0.0000 0.0000", "-1.2520 2.1685 0.0000", "0.0000 0.0000 6.6610"], "supercell_matrix": [[-2, 3, -1], [-2, 3, 1], [5, 3, -1]], "nearest_image_Å": 12.8}, "run_times": ["a rough start in PBEsol or PBEsol+U, an HSE06 relaxation, and the couplings in HSE06 and then in the three other methods, in VASP (168 atoms): 1,703 s on 16 vCPUs (Intel Xeon)."]}